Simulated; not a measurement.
{"formula": "Ca3Co4P4", "space_group": "I-43m", "property": "surface energy and work function", "of": {"face": "(1 0 0)", "terminations": ["half a plane of Ca, with 2 Co at 0.94 Å beneath it as cut", "half a plane of Ca, with 2 Co at 0.94 Å beneath it as cut"]}, "method": {"name": "r²SCAN on a slab", "program": "dft", "known_error": "In our r²SCAN tests on four faces of Fe and Ni, work functions were 0.25 to 1.0 eV too low, and Fe's mean surface energy matched measurement; other magnets' are untested."}, "notes": ["The surface stress is rough: in our test on one face of a metal, it went from 0.8 to 1.9 N/m with the mesh and the thickness.", "The moments are sizes, for each element's outermost atoms, however deep those lie. Each is within a sphere whose radius is about 0.4 of its atom's shortest bond, so a change in that bond at the face changes the value by that alone.", "The cut leaves half of one plane on each side, and a face that ends in a whole plane can have very different values.", "The cut breaks 24.7 Ca–P (2.85 to 3.36 Å), 8.2 Co–Co (2.65 Å) and 8.2 Co–P (2.28 Å) bonds per nm², for the two new faces together.", "The slab's two sides end in the same planes, but their atoms may lie differently, so its energy and stress are their means, and any pair of numbers has one for each.", "The slab is bare and stoichiometric. A learned potential (PET-OMat) chose its cut and starting positions, from which r²SCAN relaxed it, with its middle held. A reconstruction may have been missed, and no other thickness was tried.", "The remaining notes are on the crystal's structure and ground state.", "r²SCAN puts the magnetic metals Cr, Fe and Co too low in energy beside many of their compounds, so one that has been made can seem unstable, most of all where that element is among its competing phases.", "r²SCAN can give a metal moments that are too large, or that the real one lacks, and can choose the wrong order."], "caution": "Some of these results are doubtful; see the notes after them.", "structure": {"cell": {"a": 6.967}, "sites": [["Ca", "6b", 0, 0.5, 0.5], ["Co", "8c", 0.1343, 0.1343, 0.1343], ["P", "8c", 0.315, 0.315, 0.315]], "relaxed_in": "r²SCAN", "starting_structure": "a calculated one from the Alexandria database", "slab": {"atoms": 66, "thickness_A": 10.5, "surface_cell": {"a": 9.85, "b": 9.85, "gamma": 90.0}}}, "values": {"mean_surface_energy_J_per_m2": 1.34, "work_function_eV": [2.74, 2.7], "mean_tensile_surface_stress_averaged_over_directions_N_per_m": 1.1, "outer_atoms_move_out_from_slab_middle_A": [{"Ca": {"least": -0.16, "greatest": 0.02}}, {"Ca": {"least": -0.12, "greatest": 0.08}}], "moment_within_spheres_of_topmost_atoms_μB": [{"Co": {"least": 0.48, "greatest": 1.13}}, {"Co": 0.77}], "their_moment_within_spheres_in_the_crystal_μB": [{"Co": 0.56}, {"Co": 0.56}]}, "ground_state": {"method": "r²SCAN", "program": "dft", "energy_above_hull_meV_per_atom": 42, "magnetic_order": "ferromagnetic", "kind_of_order_is_decided_in_this_method": false}, "notes_on_the_results": {"notes": ["Those differ slightly, which adds to the error of any difference between the runs, and can by itself fail a check.", "The slab was started in the crystal's magnetic order, and no other was tried, but the spins of some Co atoms near a face turned over.", "The final run, on a finer mesh than the relaxation's, leaves forces of up to 0.15 eV/Å, so the moves are rough.", "The remaining notes are on the crystal's structure and ground state.", "The magnetic order is undecided, since the lowest states are too close to rank with confidence."]}, "run_times": {"this_property": ["The learned potential PET-OMat, first guess at the structure, which DFT may not use (11 atoms): 8 s on 4 vCPUs (Intel Xeon).", "The learned potential PET-OMat, screening and relaxations of candidate slabs, 3 runs (at most 96 atoms): from 1.8 min to 2.8 min (both of those: 1 face) on 16 vCPUs, summing to 7.0 min.", "r²SCAN relaxation in a fixed cell, 5 runs (spin-polarised, cell with vacuum): from 2.2 min (33 atoms, 36 k-points, 6 steps) to 10 min (66 atoms, 24 k-points, 5 steps) on 16 vCPUs, summing to 33 min.", "r²SCAN single point, 11 runs (spin-polarised): from 70 s (11 atoms, 1,216 k-points) to 8.1 min (66 atoms, 36 k-points, cell with vacuum) on 16 vCPUs, summing to 37 min.", "r²SCAN relaxation in a fixed cell (33 atoms, 36 k-points, spin-polarised, cell with vacuum, 5 steps): 18 min on 16 vCPUs (AMD EPYC).", "Together these used 25 vCPU-hours.", "These runs were for 6 cuts of its faces together."]}}